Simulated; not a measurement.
{"formula": "MgZnV4O10", "space_group": "Amm2", "property": "refractive index and optical absorption", "method": {"name": "r²SCAN+U by independent particles, moved to HSE06's gap, without excitons, local fields, phonons or spin–orbit coupling", "program": "dft", "known_error": "We have no test on magnets, and in our tests on 54 other crystals with direct gaps over 1.2 eV, it missed the refractive index measured below the gap by 3% on average."}, "notes": ["In a magnet one shift for all transitions is crude, and those within an ion's own shell, which colour many such crystals, are missing.", "The onsets share the error of HSE06's gap. In our tests on seven magnetic oxides of Ti or V, HSE06's gap was 0.9 to 2.2 eV wider than the measured one.", "Coordinates of k are in the reciprocal axes of the conventional cell.", "The remaining notes are on the crystal's structure and ground state.", "r²SCAN+U can choose the wrong magnetic order, or give one to a crystal that really has none.", "A U can give moments to a compound with one d electron that really has none, as it does the metal SrVO₃, and VO₂, whose ions really pair."], "caution": "The crystal's structure or ground state is in some doubt; see the notes after the results.", "structure": {"cell": {"a": 11.125, "b": 3.639, "c": 10.029}, "sites": [["Mg", "2a", 0, 0, 0], ["Zn", "2b", 0.5, 0, 0.2128], ["V", "4c", 0.1513, 0, 0.3089], ["V", "4c", 0.3466, 0, 0.9071], ["O", "2a", 0, 0, 0.4112], ["O", "2b", 0.5, 0, 0.8049], ["O", "4c", 0.1221, 0, 0.1503], ["O", "4c", 0.1723, 0, 0.8748], ["O", "4c", 0.3243, 0, 0.3437], ["O", "4c", 0.3781, 0, 0.0654]], "relaxed_in": "r²SCAN+U (U = 1 eV on V)", "starting_structure": "a calculated one from the Materials Project"}, "values": {"refractive_index_at_long_wavelengths": 1.94, "electronic_permittivity": 3.78, "refractive_index_at_589_nm": 1.99, "refractive_index_at_589_nm_by_polarisation": {"along a": 1.95, "along b": 1.9, "along c": 2.12}, "birefringence_at_long_wavelengths": 0.214, "birefringence_at_589_nm": 0.224, "abbe_number": 27, "onset_of_direct_absorption_at_1_per_μm_eV": 3.69, "onset_above_band_gap_eV": 0.12, "onset_of_direct_absorption_at_10_per_μm_eV": 4.13, "direct_absorption_at_589_nm_per_μm": 0, "efficiency_of_an_ideal_solar_cell_0.5_μm_thick_by_direct_absorption_percent": 0.6}, "ground_state": {"method": "r²SCAN+U", "program": "dft", "energy_above_hull_meV_per_atom": 25, "magnetic_order": "antiferromagnetic"}, "notes_on_the_results": {"notes": ["Every transition is moved up by 1.63 eV, which makes the least direct gap 3.61 eV, as in HSE06. The band gap in HSE06 is 3.57 eV, and without phonons nothing is absorbed between the two.", "The transition across r²SCAN+U's least direct gap, at a point near k = (0.06, 0.53, 0), is forbidden or nearly so: its Kane energy 2|p|²/m is under 0.01 eV. No transition at that point up to 3.0 eV higher has a mean Kane energy of 1 eV.", "Some polarisation reaches 1 per μm at 3.65 eV, and at 3.82 eV all of them do, a spread of 0.17 eV. By axis, it is first reached at 3.82 eV along a, 3.69 eV along b and 3.65 eV along c.", "Up to 11 eV, the mean ε₂, smoothed, has peaks of 0.84 at 4.0 eV, 0.71 at 5.2 eV and 7.1 at 7.5 eV.", "The remaining notes are on the crystal's structure and ground state.", "Learned potentials relaxed some other structures of this formula and put them higher, and DFT didn't calculate them, so one may still be lower."]}, "run_times": {"this_property": ["HSE06 single point with band energies (16 atoms, 48 k-points, bands at 4 k-points, spin-polarised): 2.1 min on 16 vCPUs (AMD EPYC).", "r²SCAN+U single point with independent-particle optics, 2 runs (16 atoms, 192 k-points, spin-polarised): 57 s (1 k-point for the optics, 43 empty bands) and 16 min (66 empty bands) on 16 vCPUs (AMD EPYC).", "Together these used 5.1 vCPU-hours."]}}